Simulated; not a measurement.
{"formula": "AgAlTe2", "space_group": "I-42d", "property": "barrier to an ion's migration", "of": {"ion": "Ag", "charge": 1, "mechanism": "interstitial", "path": "the easiest"}, "method": {"name": "r²SCAN+rVV10 in a supercell, on paths from nudged elastic bands in the learned potential PET-MAD", "program": "The DFT code, with UPET 0.3.1 and ASE 3.30 for the paths", "known_error": "For insulators' own interstitials we have compared only four barriers with measurements, and plain r²SCAN was 0.2 to 0.4 eV too low for F in three fluorites, and 0.06 for Ag in AgBr."}, "notes": ["The barrier is the least energy, above the lowest form of one isolated interstitial, at which the hops that were found join into an endless path. The energy to make the interstitial, its binding to other defects, and zero-point motion are left out.", "The supercell has 64 atoms and repeats every 12.7 Å, with the crystal's lattice held. The interstitial is made by adding Ag⁺, against a uniform background charge, so no polaron goes with it.", "The potential's own values, the hops' lengths and the size corrections come from structures that the learned potential PET-MAD relaxed and DFT didn't. The potential was trained on r²SCAN, and has no notion of charge.", "Each energy has its own size correction, for the strain between the defect and its periodic copies, which the potential finds in a cell of 320 atoms.", "Fixed settings of the search for hops, unless a run says otherwise: BFGS relaxes the defect's forms to 0.015 eV/Å or for 150 steps, whichever comes first. A band starts with 5 to 9 images between its ends, and has springs of 1 eV/Å² and the improved tangent. FIRE moves it to 0.3 eV/Å or for 25 steps, and then, with its top image climbing and looser limits for the others, to 0.04 eV/Å or for 80 steps. A band that passes a resting place is split there. A top image that hasn't settled is then moved on its own, by BFGS. A hop is given up if its ends relax to other places, if over 0.12 eV/Å is left on its top image, or if an atom jumps over 2.2 Å between images. In a larger cell BFGS relaxes each form and saddle to 0.01 eV/Å or for 110 steps, with a saddle kept from moving along its band. Any band still running 120 minutes into the search is stopped, and so is any relaxation at 180 minutes.", "Fixed settings of DFT's correction of a hop: it takes up to 10 quasi-Newton steps, which start from the potential's force constants and move no atom over 0.2 Å. They end once the next is predicted to change the energy by under 0.02 eV, or 0.06 after the last that is allowed, and that change is added. A saddle whose first forces reach 0.15 eV/Å (rms) is also tested by a step off it, if any step is left.", "The values leave out spin–orbit coupling.", "The remaining notes are on the crystal's structure and ground state.", "r²SCAN+rVV10 puts Cu's and Ag's filled d levels too high, so such a compound's gap is typically 0.6 to 1.1 eV too narrow, and can close.", "With spin–orbit coupling a gap in r²SCAN+rVV10 is usually too narrow, so it needn't be nearer the real one than the gap without."], "caution": "Some of these results are doubtful; see the notes after them.", "structure": {"cell": {"a": 6.344, "c": 12.019}, "sites": [["Ag", "4a", 0, 0, 0], ["Al", "4b", 0, 0, 0.5], ["Te", "8d", 0.2706, 0.25, 0.125]], "relaxed_in": "r²SCAN+rVV10", "starting_structure": "a measured one from the Crystallography Open Database"}, "values": {"barrier_eV": 0.16, "path_crosses_the_crystal": "in all three directions", "hops_calculated_in_DFT": [{"between": "form A and form C", "atoms_move_by_Å": [1.68, 0.97], "saddle_above_the_lowest_form_eV": 0.16}, {"between": "form A and form C", "atoms_move_by_Å": [1.62, 0.92], "saddle_above_the_lowest_form_eV": 0.16}], "energy_above_the_lowest_form_eV": {"form A": 0.0, "form B": 0.07, "form C": 0.16}, "size_correction_in_the_barrier_eV": 0.0, "by_the_learned_potential_alone": {"barrier_eV": 0.15, "energies_along_the_limiting_hop_without_size_correction_eV": [0.0, 0.03, 0.08, 0.13, 0.14, 0.13, 0.12], "limiting_hop_bows_by_Å": 0.0}}, "ground_state": {"method": "r²SCAN+rVV10", "program": "dft", "energy_above_hull_meV_per_atom": 0, "magnetic_order": "none"}, "notes_on_the_results": {"notes": ["As the potential relaxes it, without DFT, the interstitial can rest in several forms. Form A is at (0.25, 0.28, 0.38), with 2 Al at 2.93 Å, 6 Te at 3.02 to 3.28 Å and 2 Ag at 2.73 Å. Form B, which is 0.04 eV higher, is at (0.00, 0.00, 0.76), with 4 Te at 2.84 to 2.87 Å and 3 Al at 3.17 to 3.28 Å. Form C, which is 0.12 eV higher, is a pair of Ag atoms 2.80 Å apart, in place of one on a site of Ag.", "The limiting hop runs uphill nearly all the way, so the barrier is the interstitial's own energy at its upper end, from which it has next to no barrier against falling back. For the lowest interstitial, the other forms and the other saddle, DFT's energy is that of a structure which the potential relaxed and DFT didn't, since DFT's forces on it were already small.", "Where the potential has the limiting hop's saddle, the Ag that moves farthest has 3 Te at 2.73 to 2.80 Å and 2 Al at 3.54 to 3.66 Å (of the other atoms the nearest is Ag, at 2.79 Å). On the site that it leaves, its nearest Te are 4 at 2.78 Å. If its nearest Te at the saddle had stayed where they are in the perfect crystal, they would be 2.54 to 2.70 Å away.", "On the potential's interstitial and saddle, r²SCAN+rVV10 found forces of 0.03 eV/Å (rms). Relaxing the saddle in r²SCAN+rVV10 moved atoms by up to 0.14 Å. That took 1 step for the saddle.", "In the supercell the potential has 0.14 eV for the saddle that limits its own easiest path, and on the same structures, with no atom moved, a second potential, PET-OMat, has 0.16 eV.", "The search follows a limited number of forms and hops, and can miss a lower path. Of 8 candidate hops, 3 were followed to a saddle."]}, "run_times": {"this_property": ["The learned potential PET-MAD, relaxations and nudged elastic bands for an interstitial's hops (65 atoms, at least 3 paths, minima and saddles relaxed again with 321 atoms): 2.4 min on 16 vCPUs (AMD EPYC).", "The learned potential PET-MAD, finite-difference Hessian to precondition DFT's steps, 5 runs (65 atoms): 41 to 63 s each on 4 vCPUs, summing to 4.8 min.", "r²SCAN+rVV10 single point, 6 runs (65 atoms, 1 k-point, charged cell): 10 to 19 s each on 16 vCPUs (AMD EPYC), summing to 81 s.", "Together these used 79 vCPU-minutes."]}}